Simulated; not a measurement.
{"material": "amorphous SiO₂/largely crystalline HfO₂ with an oxide layer of 50% Nb and 50% Ti", "family": "dipole layers between amorphous silica and largely crystalline hafnia", "design": {"dopant": "Nb", "codopant": "Ti", "share": 50}, "added_cations_1e14_per_cm2": {"Nb": 3.63, "Ti": 3.63}, "method": "Learned potentials made this structure. NEP89 quenched the two films, and PET-MAD relaxed them, and then, with every mass set to 25 u, melted the middle of the stack at 5000 K, held it at 3200 K for 4.5 ps, cooled it to 1400 K in 9 ps and then to 100 K, and relaxed it. r²SCAN at 500 eV (PAW, Γ point, dipole correction) then relaxed it for up to 12 steps, towards 0.12 eV/Å. Atoms tagged 0 stayed where the potentials put them, and those tagged 2 moved as one body. The undoped stacks' and crystalline oxides' values were calculated beforehand in the DFT code, with the same PAW files. A threshold shift is the vacuum step of a blank, which is the same stack with a layer of HfO₂, less this stack's.", "check_against_measurements": "This method missed its check: for six elements, differences between mean shifts were 0.32 V off, where 0.25 was allowed and predicting no change gives 0.44. That supports a large change's direction, and not its size. The other quantities are unchecked. No measured shift was compared for Nb. Measured with Ti alone, in other stacks: about +0.25 V for 1 nm of its oxide (Maeng et al., Applied Physics Letters 96, 082905, 2010).", "limits": "There is no silicon channel, gate metal or fixed charge, and the layer was put at the interface by hand. The potentials have no explicit long-range electrostatics. PET-MAD's energies favour large dipoles more than r²SCAN's do, so it probably exaggerates differences between layers. The slab's free faces can set its gap. The melt's height is fixed by an assumed volume for each oxide, which the added thickness mostly repeats.", "note": "This is one small glass. Its step scatters from glass to glass by 0.6 to 1.2 V, depending on the layer, so only the mean of many is a prediction. A state's shares are as the DFT code divides it among the atoms, and another division would give other shares.", "zero_of_the_shifts": "The blank only adds HfO₂ to HfO₂, which should shift nothing, yet its vacuum step lies 0.26 ± 0.05 V from that of the stack with no layer, for an unknown cause. So the zero of these shifts is unsure by about that much, and those from the blank were mostly more negative than the measured ones. This layer's mean shift is negative from the blank and positive from the stack with no layer, so the calculation doesn't show which way it moves a threshold.", "threshold_shift_of_all_cells_V": {"mean": -0.101, "standard_error": 0.06, "cells": 127, "mean_from_the_stack_with_no_layer": 0.162}, "r2SCAN": {"vacuum_step_hafnia_less_silica_eV": -0.994, "slab_gap_eV": 2.973, "highest_filled_state_shares": {"O": 0.95, "Si": 0.0, "Hf": 0.05, "Nb": 0.0, "Ti": 0.0}, "lowest_empty_state_shares": {"O": 0.29, "Si": 0.0, "Hf": 0.03, "Nb": 0.44, "Ti": 0.24}, "threshold_shift_V": -0.828, "largest_force_left_eV_per_angstrom": 0.091, "dopants": {"Nb": {"effective_coordination_number": 4.83, "oxygen_bond_angstrom": 1.926, "share_of_its_oxygens_on_Si": 0.11, "share_of_its_oxygens_on_Hf": 0.5}, "Ti": {"effective_coordination_number": 4.0, "oxygen_bond_angstrom": 1.823, "share_of_its_oxygens_on_Si": 0.38, "share_of_its_oxygens_on_Hf": 0.38}}, "Si_O_Si_bridges": 43, "oxygens_on_one_Si": 10, "O_O_bonds": 0}, "structure_from_the_learned_potentials": {"cell_angstrom": [10.5, 10.5, 29.0], "elements": "O O Si O O O O O O Si Si Si Si O O Si O Si O O O Si Si O O Si O O Si O O O O Si O Si Si O O Si O O O O O O O O Si O O O Si O O O O Si Si Si Si O Si Si O O O O O Si O O Hf O O Hf O Hf Hf O O O Hf Hf O O Hf O Hf O Hf O O O Hf O Hf O O O O O Hf O O O O O O O O O O O O O O O O Hf O O Hf Hf O O O Hf O O Hf Hf O O O Hf O O Hf Hf O Hf Hf Hf O Nb O Nb Ti O O O O O Ti O Nb O O O Ti Nb O O O O Ti O O O", "tags": "11001001010010001110111011101010100111100110100101100101011000010011101021212121212121112222221211111221222211121111211111121122221122221221212211111111111111111111111111", "positions_angstrom": [[2.256, 3.554, 12.047], [4.422, 8.468, 9.756], [0.344, 5.976, 6.041], [9.718, 9.804, 5.23], [2.938, 2.025, 8.662], [4.152, 6.838, 7.728], [7.251, 0.693, 5.114], [9.328, 4.924, 11.298], [0.529, 8.757, 7.348], [6.915, 10.383, 11.159], [0.458, 9.596, 8.72], [3.5, 6.407, 6.301], [5.486, 6.106, 12.391], [6.832, 5.11, 6.591], [0.654, 3.058, 7.773], [5.507, 4.121, 6.46], [6.972, 10.366, 9.56], [9.56, 8.976, 11.251], [7.96, 5.594, 9.029], [6.113, 8.684, 7.734], [1.698, 5.892, 11.075], [4.137, 3.067, 9.108], [7.867, 5.062, 10.575], [4.323, 5.068, 5.844], [2.964, 9.002, 11.948], [1.789, 9.92, 11.34], [4.242, 5.244, 11.842], [5.189, 3.599, 7.968], [1.297, 2.025, 8.793], [5.562, 2.706, 5.588], [6.867, 5.914, 11.551], [8.28, 10.356, 7.317], [7.162, 1.374, 11.678], [6.818, 10.139, 8.001], [4.544, 0.043, 5.198], [1.654, 2.644, 16.327], [2.875, 4.772, 11.152], [5.411, 10.043, 11.618], [9.673, 9.14, 9.626], [5.759, 1.071, 5.751], [3.595, 9.379, 7.348], [5.116, 7.641, 12.216], [4.952, 2.406, 10.367], [9.48, 6.137, 6.971], [2.952, 1.696, 16.477], [8.721, 3.647, 7.321], [3.735, 7.748, 5.339], [1.706, 9.445, 9.779], [0.486, 8.895, 5.714], [0.737, 2.428, 10.263], [9.823, 7.472, 11.762], [1.92, 6.02, 6.519], [4.563, 8.34, 8.152], [7.19, 3.614, 10.506], [1.916, 9.595, 5.27], [3.279, 4.341, 9.65], [0.292, 7.362, 5.145], [4.447, 8.781, 11.344], [6.226, 2.662, 11.36], [8.717, 0.44, 5.846], [3.476, 9.358, 5.72], [0.119, 4.393, 5.562], [10.071, 3.192, 6.557], [1.299, 2.276, 11.78], [9.642, 1.796, 5.844], [0.574, 0.648, 8.344], [2.22, 0.938, 11.704], [0.281, 9.805, 11.943], [5.84, 3.144, 12.868], [8.234, 5.179, 7.458], [8.093, 9.435, 11.734], [5.866, 0.78, 7.347], [6.604, 5.893, 22.359], [8.648, 7.944, 15.27], [4.855, 7.006, 22.068], [6.478, 6.811, 18.644], [6.603, 4.52, 23.831], [4.855, 4.157, 19.79], [1.357, 3.229, 23.459], [10.118, 8.389, 19.841], [3.106, 4.52, 23.83], [4.745, 0.206, 18.061], [8.356, 8.479, 23.455], [3.12, 1.632, 18.602], [1.358, 9.734, 21.873], [10.0, 0.42, 20.164], [8.499, 4.243, 19.754], [10.231, 3.042, 19.86], [3.104, 5.893, 22.357], [3.105, 9.77, 23.831], [10.105, 0.646, 22.355], [10.105, 4.522, 23.832], [3.106, 2.079, 23.886], [6.606, 7.329, 23.884], [1.347, 9.36, 19.791], [1.357, 4.484, 21.876], [8.263, 9.745, 16.156], [10.137, 5.509, 20.256], [6.547, 0.397, 20.12], [8.422, 2.74, 18.194], [3.088, 5.651, 20.184], [8.354, 4.484, 21.876], [8.356, 3.229, 23.459], [8.333, 0.194, 18.1], [10.105, 2.081, 23.883], [3.104, 7.328, 23.882], [4.855, 1.758, 22.069], [10.105, 7.332, 23.883], [8.682, 0.414, 14.569], [0.13, 2.205, 12.91], [6.18, 9.338, 15.867], [8.354, 9.734, 21.871], [6.489, 1.437, 16.396], [1.392, 0.306, 18.322], [4.876, 2.684, 18.363], [6.693, 3.168, 19.974], [8.355, 7.008, 22.068], [6.672, 8.343, 19.984], [3.117, 8.298, 20.036], [6.669, 1.7, 18.519], [2.98, 3.15, 19.934], [6.508, 5.639, 20.261], [10.098, 1.565, 18.488], [6.605, 0.643, 22.359], [10.257, 9.83, 16.49], [4.865, 5.476, 18.211], [10.104, 9.772, 23.825], [1.356, 8.479, 23.455], [4.855, 9.731, 21.874], [1.357, 1.76, 22.068], [8.451, 9.379, 19.755], [1.298, 4.437, 19.652], [4.856, 4.482, 21.874], [6.606, 2.079, 23.885], [6.606, 9.77, 23.83], [4.856, 8.477, 23.458], [8.198, 5.594, 18.28], [8.355, 1.76, 22.068], [3.105, 0.643, 22.36], [3.172, 6.815, 18.495], [1.355, 7.009, 22.067], [4.851, 9.438, 19.757], [10.104, 5.894, 22.36], [4.856, 3.228, 23.457], [1.655, 5.534, 17.947], [1.353, 5.838, 15.582], [3.366, 6.27, 16.042], [6.176, 2.541, 14.706], [5.046, 5.638, 15.701], [10.028, 5.54, 16.176], [3.169, 9.625, 15.864], [1.716, 8.234, 18.022], [3.216, 0.358, 20.21], [1.924, 3.969, 15.498], [9.546, 1.937, 14.386], [4.982, 1.052, 14.433], [4.804, 0.012, 16.023], [5.556, 5.893, 13.998], [8.129, 8.112, 17.787], [6.652, 6.302, 16.409], [0.157, 5.932, 12.038], [8.544, 6.628, 16.55], [0.796, 5.717, 13.773], [1.318, 2.863, 17.958], [5.223, 3.815, 15.629], [1.171, 7.714, 15.515], [1.431, 9.203, 16.527], [0.194, 2.003, 15.889], [8.06, 2.995, 14.584], [4.864, 8.017, 18.22]]}, "structure_after_r2SCAN": {"cell_angstrom": [10.5, 10.5, 29.0], "elements": "O O Si O O O O O O Si Si Si Si O O Si O Si O O O Si Si O O Si O O Si O O O O Si O Si Si O O Si O O O O O O O O Si O O O Si O O O O Si Si Si Si O Si Si O O O O O Si O O Hf O O Hf O Hf Hf O O O Hf Hf O O Hf O Hf O Hf O O O Hf O Hf O O O O O Hf O O O O O O O O O O O O O O O O Hf O O Hf Hf O O O Hf O O Hf Hf O O O Hf O O Hf Hf O Hf Hf Hf O Nb O Nb Ti O O O O O Ti O Nb O O O Ti Nb O O O O Ti O O O", "tags": "11001001010010001110111011101010100111100110100101100101011000010011101021212121212121112222221211111221222211121111211111121122221122221221212211111111111111111111111111", "positions_angstrom": [[2.425, 3.519, 11.993], [4.42, 8.466, 9.746], [0.344, 5.976, 6.041], [9.718, 9.804, 5.23], [2.971, 1.934, 8.536], [4.152, 6.838, 7.728], [7.251, 0.693, 5.114], [9.367, 4.79, 11.194], [0.529, 8.757, 7.348], [6.939, 10.368, 11.15], [0.458, 9.596, 8.72], [3.5, 6.407, 6.301], [5.538, 6.071, 12.254], [6.832, 5.11, 6.591], [0.654, 3.058, 7.773], [5.507, 4.121, 6.46], [6.994, 10.371, 9.554], [9.576, 8.927, 11.243], [7.975, 5.623, 9.004], [6.113, 8.684, 7.734], [1.713, 5.837, 10.95], [4.13, 2.988, 9.035], [7.91, 4.989, 10.502], [4.323, 5.068, 5.844], [2.997, 8.943, 11.94], [1.815, 9.864, 11.343], [4.302, 5.305, 11.576], [5.189, 3.599, 7.968], [1.343, 2.006, 8.738], [5.562, 2.706, 5.588], [6.947, 5.842, 11.496], [8.28, 10.356, 7.317], [7.174, 1.372, 11.655], [6.818, 10.139, 8.001], [4.544, 0.043, 5.198], [1.806, 2.602, 15.995], [2.909, 4.748, 11.03], [5.432, 10.036, 11.597], [9.68, 9.149, 9.625], [5.759, 1.071, 5.751], [3.595, 9.379, 7.348], [5.227, 7.629, 12.153], [4.956, 2.322, 10.278], [9.48, 6.137, 6.971], [3.076, 1.621, 16.101], [8.721, 3.647, 7.321], [3.735, 7.748, 5.339], [1.713, 9.434, 9.772], [0.486, 8.895, 5.714], [0.867, 2.427, 10.222], [9.789, 7.397, 11.673], [1.92, 6.02, 6.519], [4.563, 8.34, 8.152], [7.209, 3.555, 10.324], [1.916, 9.595, 5.27], [3.222, 4.232, 9.54], [0.292, 7.362, 5.145], [4.485, 8.761, 11.33], [6.247, 2.639, 11.218], [8.717, 0.44, 5.846], [3.476, 9.358, 5.72], [0.119, 4.393, 5.562], [10.071, 3.192, 6.557], [1.43, 2.271, 11.725], [9.642, 1.796, 5.844], [0.574, 0.648, 8.344], [2.259, 0.878, 11.718], [0.316, 9.713, 11.961], [5.872, 3.249, 12.673], [8.234, 5.179, 7.458], [8.116, 9.424, 11.726], [5.866, 0.78, 7.347], [6.746, 5.849, 21.96], [8.809, 7.876, 14.887], [4.997, 6.962, 21.669], [6.629, 6.792, 18.275], [6.745, 4.476, 23.432], [4.998, 4.128, 19.404], [1.499, 3.185, 23.06], [10.272, 8.354, 19.438], [3.248, 4.476, 23.431], [4.869, 0.158, 17.68], [8.498, 8.436, 23.056], [3.272, 1.598, 18.243], [1.5, 9.691, 21.473], [10.133, 0.384, 19.766], [8.653, 4.204, 19.359], [10.389, 3.002, 19.473], [3.246, 5.849, 21.958], [3.247, 9.726, 23.432], [10.247, 0.602, 21.956], [10.247, 4.479, 23.433], [3.248, 2.035, 23.487], [6.748, 7.285, 23.485], [1.481, 9.347, 19.383], [1.499, 4.44, 21.476], [8.441, 9.68, 15.785], [10.288, 5.467, 19.854], [6.692, 0.359, 19.729], [8.572, 2.718, 17.815], [3.236, 5.617, 19.77], [8.496, 4.44, 21.477], [8.498, 3.185, 23.06], [8.502, 0.163, 17.688], [10.247, 2.037, 23.484], [3.246, 7.285, 23.483], [4.997, 1.714, 21.67], [10.247, 7.288, 23.484], [8.742, 0.497, 14.3], [0.216, 2.266, 12.798], [6.367, 9.322, 15.496], [8.496, 9.69, 21.472], [6.587, 1.441, 16.079], [1.523, 0.312, 17.952], [5.024, 2.643, 18.015], [6.844, 3.145, 19.6], [8.497, 6.965, 21.668], [6.827, 8.323, 19.592], [3.245, 8.27, 19.636], [6.825, 1.677, 18.163], [3.136, 3.108, 19.587], [6.601, 5.615, 19.872], [10.26, 1.549, 18.083], [6.747, 0.6, 21.96], [10.446, 9.774, 16.04], [5.004, 5.435, 17.787], [10.246, 9.728, 23.426], [1.498, 8.435, 23.056], [4.997, 9.687, 21.475], [1.499, 1.717, 21.669], [8.611, 9.351, 19.361], [1.448, 4.388, 19.287], [4.998, 4.438, 21.474], [6.748, 2.035, 23.486], [6.748, 9.726, 23.431], [4.998, 8.433, 23.058], [8.304, 5.559, 17.92], [8.497, 1.716, 21.668], [3.247, 0.6, 21.96], [3.307, 6.813, 18.1], [1.497, 6.965, 21.668], [4.992, 9.401, 19.37], [10.246, 5.851, 21.96], [4.998, 3.184, 23.058], [1.745, 5.525, 17.55], [1.471, 5.766, 15.401], [3.457, 6.31, 15.829], [6.257, 2.582, 14.466], [5.106, 5.565, 15.564], [10.147, 5.474, 15.966], [3.368, 9.541, 15.431], [1.867, 8.236, 17.595], [3.36, 0.316, 19.823], [2.095, 3.93, 15.17], [9.59, 2.029, 14.211], [5.145, 1.05, 14.098], [4.963, -0.032, 15.654], [5.537, 5.78, 13.837], [8.308, 8.069, 17.41], [6.761, 6.302, 16.069], [0.169, 5.856, 11.913], [8.654, 6.577, 16.173], [0.767, 5.556, 13.594], [1.531, 2.871, 17.621], [5.245, 3.743, 15.466], [1.315, 7.626, 15.073], [1.608, 9.125, 16.043], [0.287, 2.005, 15.692], [8.124, 3.118, 14.381], [5.005, 7.981, 17.843]]}, "run_times": ["melt and quench of 2 cells with the learned potential PET-MAD, 64 runs (170 atoms): 3,146 to 6,176 s each on 4 vCPUs (AMD EPYC, Intel Xeon).", "r²SCAN relaxation, 128 runs (170 atoms): 121 to 944 s each on 16 vCPUs (AMD EPYC, Intel Xeon).", "HSE06 single point, 4 runs (170 atoms): 525 to 1,645 s each on 16 vCPUs (AMD EPYC, Intel Xeon)."]}